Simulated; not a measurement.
{"material": "Fm-3m GdSb(100) on P6₃/mmc Nd(0001)", "family": "joints between two conductors", "design": {"substrate": "Nd", "film": "GdSb", "fit": 1}, "method": "One abrupt interface between two stoichiometric slabs in vacuum, at 0 K, with the film strained to the substrate. Indices are on the axes of each space group's standard setting. Each crystal was relaxed beforehand in r²SCAN+rVV10 in VASP. The learned potential PET-MAD ranked its faces and endings, and with D3 chose the arrangement, and but for magnetic metals and some other magnets set the film's thinning and inner displacements and each slab's far face, which DFT holds as they are. r²SCAN+rVV10 in our DFT code (PAW, 480 eV, dipole correction) relaxed up to 6 Å on each side of the interface, and the same atoms of each slab alone, for up to three pairs of endings. The values are those of the pair with the highest work of separation less the cost of its two cuts, which is the potential's less what the bare slabs gain in DFT.", "check_against_measurements": {"summary": "The works were compared with published values for 30 pairs. The 6 pairs of solid elements, whose values rest on estimated surface energies, were 0.27 J/m² off (root mean square), but the 24 of a metal on a carbide, nitride or boride, mostly measured as liquid drops and then raised by 28% (the median by which the solid metals' calculated surface energies exceed their liquids' measured surface tensions), were 1.3 J/m² too high on average, and their differences hardly beat predicting none (1.15 against 1.26 J/m²). The work functions of 41 faces, nearly all of elements, were 0.31 eV off, and 0.11 eV too low on average. Works between other compounds, and the distance, are unchecked. About a fifth of the library was added after this comparison: most of its magnets, ordered alloys and semimetals, every crystal of over 24 atoms, and those with Pr, Nd or a noble gas.", "properties": {"work of separation": {"bar": "missed, with an error in a change of 1.18 J/m², against a bar of 0.45 and 1.44 for predicting no change", "least_change_taken_as_resolved": "1.45 J/m²"}, "contact potential": {"bar": "missed, with an error in a change of 0.41 eV, against a bar of 0.30 and 0.82 for predicting no change", "least_change_taken_as_resolved": "0.45 eV"}}}, "known_limit": "Where our DFT code holds a lanthanide's 4f shell in the core, it uses pslibrary's PAW files with an added f projector. That projector was set by agreement with VASP, so a repeat in VASP isn't wholly independent.", "warnings": ["The 4f electrons of Nd and Gd are held in the core, as for a trivalent atom, by pslibrary's PAW files with an added f projector that was set by agreement with VASP.", "Nothing tests how far the two crystals would react in time, or whether this interface could be grown. Other faces, endings or oxygen contents can give very different values."], "caution": "Some of these results are doubtful; see the notes after them.", "substrate": {"formula": "Nd", "space_group": "P6_3/mmc", "lattice_lengths_A": [3.691, 3.691, 11.843], "face": "(0001)", "cells_in_the_ending": 1, "outer_planes_before_relaxing": "Nd, Nd at 3.0 Å", "bare_work_function_eV": 3.36}, "film": {"formula": "GdSb", "space_group": "Fm-3m", "lattice_lengths_A": [6.228, 6.228, 6.228], "face": "(100)", "cells_in_the_ending": 1, "outer_planes_before_relaxing": "GdSb, GdSb at 3.1 Å", "on_the_relaxed_bare_face": "each element's outermost atom lies at a depth of 0.0 Å for Sb and 0.2 Å for Gd", "note": "The lattice lengths are the unstrained crystal's, and the bare levels the strained film's.", "bare_work_function_eV": 4.1}, "fit": "3 cells of GdSb(100) on 5 of Nd(0001), with [001] along [1-100], in 59.0 Å² and 44 atoms; the film is strained by +2.6% and −1.2% in the plane and +0.1% along its normal", "values": {"work_of_separation_J_per_m2": 1.76, "shortest_distance_across_A": 3.28, "contact_potential_eV": 0.74}, "standard_errors": {}, "definitions": {"work_of_separation_J_per_m2": "The energy to part the interface into two relaxed slabs, with the film still strained.", "shortest_distance_across_A": "The shortest distance between an atom of the substrate and one of the film.", "contact_potential_eV": "The film's work function less the substrate's, on the bare faces that join."}, "search": ["the learned potential PET-MAD, with D3's dispersion, relaxed 32 placings, and has a work of separation of 1.61 J/m² for this one", "Nd ends, before relaxing and in one cell of its face, in Nd, Nd at 3.0 Å", "GdSb ends, before relaxing and in one cell of its face, in GdSb, GdSb at 3.1 Å", "the potential has no spin, and was given La in place of Nd and Y in place of Gd"], "other_endings": [], "bonding": "shortest distance across 3.28 Å (Sb–Nd, the film's atom first); contacts within 1.17 times their covalent radii and 0.7 Å of both atoms' shortest: Sb–Nd 13.6 per nm² at 3.28–3.71 Å, Gd–Nd 11.9 per nm² at 3.58–4.03 Å", "structure": {"cell_A": [[0.0, 6.392, 0.0], [-9.227, -3.196, 0.0], [0.0, 0.0, 34.56]], "symbols": "Nd Nd Nd Nd Nd Nd Nd Nd Nd Nd Nd Nd Nd Nd Nd Nd Nd Nd Nd Nd Gd Sb Gd Sb Gd Sb Gd Sb Gd Sb Gd Sb Gd Sb Gd Sb Gd Sb Gd Sb Gd Sb Gd Sb", "substrate_atoms": 20, "positions_from_the_learned_potential_A": [[-7.37, 2.12, 6.75], [-7.37, -0.01, 9.57], [-5.26, -0.8, 12.51], [-7.03, -2.41, 15.55], [-3.68, 2.12, 6.75], [-3.68, -0.01, 9.57], [-1.83, 5.61, 12.26], [-3.72, 4.09, 15.58], [-5.52, -1.08, 6.75], [-5.52, 3.19, 9.57], [-3.72, 2.36, 12.86], [-6.04, 0.74, 15.56], [-9.22, -1.08, 6.75], [-9.21, 3.19, 9.57], [-7.54, 2.38, 12.65], [-0.4, 3.98, 15.54], [-1.83, 5.32, 6.75], [-1.83, 3.19, 9.57], [-9.05, -0.82, 12.77], [-1.7, 0.64, 15.41], [-8.29, 2.29, 27.57], [-8.29, -0.9, 27.81], [-8.29, -0.9, 24.67], [-8.29, 2.3, 24.59], [-8.29, 2.3, 21.51], [-8.29, -0.89, 21.6], [-8.31, -0.88, 18.64], [-8.27, 2.3, 18.2], [-5.22, -0.9, 27.57], [-5.21, 2.29, 27.81], [-5.21, 2.29, 24.67], [-5.21, -0.9, 24.59], [-5.21, -0.91, 21.53], [-5.21, 2.29, 21.62], [-5.18, 2.3, 18.68], [-5.23, -0.95, 18.3], [-2.14, 2.29, 27.57], [-2.14, 5.49, 27.81], [-2.14, 5.49, 24.67], [-2.14, 2.3, 24.59], [-2.13, 2.33, 21.51], [-2.13, 5.52, 21.61], [-2.14, 5.53, 18.66], [-2.14, 2.38, 18.24]], "relaxed_positions_A": [[-7.37, 2.12, 6.75], [-7.37, -0.01, 9.57], [-5.51, -1.11, 12.61], [-7.2, -2.23, 15.55], [-3.68, 2.12, 6.75], [-3.68, -0.01, 9.57], [-1.86, 5.3, 12.54], [-3.7, 4.17, 15.55], [-5.52, -1.08, 6.75], [-5.52, 3.19, 9.57], [-3.67, 2.09, 12.6], [-5.61, 0.99, 15.44], [-9.22, -1.08, 6.75], [-9.21, 3.19, 9.57], [-7.44, 2.1, 12.6], [-0.1, 4.09, 15.51], [-1.83, 5.32, 6.75], [-1.83, 3.19, 9.57], [-9.2, -1.09, 12.57], [-1.71, 0.87, 15.44], [-8.34, 2.55, 27.61], [-8.34, -0.64, 27.85], [-8.34, -0.65, 24.71], [-8.34, 2.55, 24.63], [-8.34, 2.55, 21.53], [-8.34, -0.64, 21.62], [-8.34, -0.65, 18.67], [-8.34, 2.55, 18.23], [-5.26, -0.65, 27.61], [-5.26, 2.55, 27.85], [-5.26, 2.55, 24.71], [-5.26, -0.64, 24.63], [-5.26, -0.64, 21.54], [-5.26, 2.55, 21.63], [-5.25, 2.52, 18.67], [-5.28, -0.73, 18.21], [-2.19, 2.55, 27.61], [-2.19, 5.75, 27.85], [-2.19, 5.75, 24.71], [-2.19, 2.55, 24.63], [-2.19, 2.55, 21.54], [-2.19, 5.75, 21.62], [-2.19, 5.77, 18.66], [-2.17, 2.61, 18.2]], "largest_force_eV_per_A": 0.068}, "notes_on_the_results": {"warnings": ["GdSb has few states at its Fermi level, which its faces, strain or doping can therefore move, and it's calculated without spin–orbit coupling.", "The joined cell has rearranged, moving an atom of Nd in Nd by 2.3 Å, and another search could end elsewhere."]}, "run_times": ["structure search with the learned potential PET-MAD and D3 (44 atoms): 104 s on 16 vCPUs (AMD EPYC).", "r²SCAN+rVV10 relaxation of a slab in our DFT code, 3 runs (20 to 44 atoms): 46 to 592 s each on 16 vCPUs (AMD EPYC, Intel Xeon).", "r²SCAN+rVV10 single point of a slab in our DFT code, 3 runs (20 to 44 atoms): 96 to 936 s each on 16 vCPUs (AMD EPYC, Intel Xeon)."]}